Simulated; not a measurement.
{"formula": "PdAuBi", "space_group": "Cmcm", "property": "optical response and colour of a metal", "method": {"name": "r²SCAN", "program": "dft", "known_error": "In our tests on 21 metals, its reflectance near 633 nm missed the measured one by 4 percentage points in the median, but by 19 to 28 in copper, TiN and AuAl₂, and in an earlier test by 38 in VN."}, "notes": ["The spectrum is that of independent particles, without local fields or spin–orbit coupling. The free electrons' damping isn't calculated, but taken as 0.1 eV. The transitions between bands are smeared by 0.1 eV, and their lifetimes, which would smooth peaks and dips, are left out.", "A reflectance is a flat surface's at normal incidence, and the colour is that of its mirror reflection in daylight. They and ε are means over polarisations. The film is free-standing and has that mean ε, and the sunlight is AM1.5G. The sphere is far smaller than the wavelength, and a value for a range is a mean over photon energy.", "r²SCAN puts the filled d bands of Au too high, so any transitions from them begin too low, in a true metal by some tenths of an eV.", "The lowest plasmon is taken as the first energy at which ε₁ rises through zero with an ε₂ under 2, or under 5 if that zero is sharp. The strongest peak of energy loss can lie far higher. Over 8 eV ε₁ often grazes zero, so the plasmon can be many eV wide, and another zero could have counted. Its energy hasn't been tested against measurement."], "caution": "The crystal's structure or ground state is in some doubt; see the notes after the results.", "values": {"unscreened_plasma_energy_of_free_electrons_eV": 4.85, "least_unscreened_plasma_energy_over_polarisations_eV": 4.6, "polarisation_of_plasmon_and_onset": "none, as they are those of the mean ε", "lowest_plasmon_eV": 10.79, "interband_onset_eV": null, "reflectance_percent": {"450 nm": 63, "550 nm": 66, "633 nm": 66, "650 nm": 65}, "permittivity_at_633_nm": {"ε1": -8.4, "ε2": 31}, "interband_ε2": {"0.5 eV": 54, "0.75 eV": 48, "1 eV": 46, "1.25 eV": 45, "1.5 eV": 38, "2 eV": 30, "3 eV": 14, "5 eV": 5.7}, "plasmonic_quality_−ε1/ε2_at_633_nm": 0.27, "colour_CIELAB": {"L*": 85, "a*": -2, "b*": 3, "C*": 3}, "sunlight_absorbed_by_an_opaque_piece_percent": 34, "daylight_through_a_10_nm_film_percent": 16, "width_of_hyperbolic_range_eV": 0.0, "absorption_of_a_small_sphere_in_water_um2_per_um3": {"400 to 700 nm": 13, "700 to 1350 nm": 3.6}, "mean_interband_ε2_from_800_to_2500_nm": 45}, "structure": {"cell": {"a": 3.934, "b": 11.29, "c": 5.591}, "sites": [["Pd", "4c", 0, 0.3723, 0.25], ["Au", "4a", 0, 0, 0], ["Bi", "4c", 0, 0.6961, 0.25]], "relaxed_in": "r²SCAN", "starting_structure": "a calculated one from the Alexandria database"}, "ground_state": {"method": "r²SCAN", "program": "dft", "energy_above_hull_meV_per_atom": 50, "magnetic_order": "none"}, "notes_on_the_results": {"notes": ["The free electrons' plasma energy is 4.85 eV (4.9 along a, 5.1 along b and 4.6 along c). The mean ε₁ first rises through zero at 1.03 eV, but with an ε₂ of 48 that is too damped to count as a plasmon. The lowest zero that is sharp, or has little loss, is the plasmon at 10.79 eV.", "The mean ε₂ of the transitions between bands is already over 1 at 0.3 eV, the lowest energy that is looked at, so no onset is given. A clear window, in which it stays under 1 just above the plasmon, is looked for only where the plasmon lies under 5 eV.", "At 633 nm, depending on the polarisation, it reflects 66% along a, 63% along b and 68% along c, a contrast of 5 points.", "The absorption of a small sphere of it in water has no strong, clear peak between 0.5 and 5 eV, but rises to 93 μm² per μm³ by 5 eV. The sphere's plasmon needs ε₁ near −3.5 and a small ε₂.", "From 0.69 eV to 1.21 eV, ε₁ is negative for one polarisation and positive for another. But to count as hyperbolic it has to be larger in size than ε₂ in both, and no such range is 0.05 eV wide. Within that stretch it comes nearest at 0.83 eV, where ε is −8.8 + 46i along a, −21 + 45i along b and 11 + 60i along c.", "The remaining notes are on the crystal's structure and ground state.", "The crystal's relaxation moved far from the starting structure."]}, "run_times": {"this_property": ["r²SCAN single point with independent-particle optics (6 atoms, 480 k-points, 240-point k-mesh for the optics, 100 bands, k·p interpolation between the k-points): 74 s on 4 vCPUs (AMD EPYC)."]}}